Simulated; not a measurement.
{"formula": "YInO3", "space_group": "P6_3cm", "property": "point defect", "of": {"defect": "Cl on O's site", "site": ["O", "6c", 0.3622, 0, 0.4397]}, "method": {"name": "HSE06 supercell at one k-point, with the atoms relaxed from where r²SCAN left them after a search in PBEsol, and corrected for its size, with r²SCAN's changes of energy in a larger supercell of 210 atoms", "program": "VASP 6.6.1, with our DFT code for the band gap and the permittivities, and pydefect 0.10.1 for the correction", "known_error": "Twenty donors' levels were 0.13 eV from measured ones on average, but the eight deeper than 0.1 eV were 0.3 off and the worst 1.2; those tests had no larger supercell and no relaxation in the hybrid."}, "notes": ["Only the nearest neighbours are listed, so longer bonds may be left out. An element's sites are numbered in the order in which the structure lists them.", "The remaining notes are on the crystal's structure and ground state.", "The gap in r²SCAN is typically 20 to 30% too narrow, by our tests."], "caution": "Some of these results are doubtful; see the notes after them.", "structure": {"cell": {"a": 6.288, "c": 12.27}, "sites": [["Y", "2a", 0, 0, 0], ["Y", "4b", "1/3", "2/3", 0.0356], ["In", "6c", 0.3334, 0, 0.2702], ["O", "2a", 0, 0, 0.3022], ["O", "4b", "1/3", "2/3", 0.2422], ["O", "6c", 0.3059, 0, 0.0991], ["O", "6c", 0.3622, 0, 0.4397]], "relaxed_in": "r²SCAN", "starting_structure": "a measured one from the Crystallography Open Database"}, "values": {"host_band_gap_eV": 3.59, "stable_charges": [1, 0], "transition_levels": [{"charges": "+1/0", "above_valence_band_eV": 3.56, "below_conduction_band_eV": 0.03, "kind": "shallow donor"}]}, "ground_state": {"method": "r²SCAN", "program": "our DFT code", "energy_above_hull_meV_per_atom": 4, "magnetic_order": "none"}, "notes_on_the_results": {"notes": ["Charges from +1 to −1 were calculated, in a supercell of 90 atoms whose images lie 10.9 Å apart. There, at one mean-value k-point, away from Γ, VASP relaxed 35 defect structures with PBEsol, and then, with r²SCAN, the best at each charge that the defect held. A relaxation stops, often at its first step in the second functional, once it is predicted to gain under 4 meV more in the first or 8 meV in the second, and that gain is counted. One that runs out of steps may have up to 50 meV left. The size correction (after Kumagai and Oba) uses a static permittivity of 12.5 to 12.7 by axis. Each of three sites of O had its own search through the charges. The numbers here are for the site O4, on which the defect costs least in r²SCAN, to within 0.05 eV, at a charge of +1. Of the four sites that O has, only three were calculated.", "VASP then relaxed the perfect cell and two of the defect's structures in HSE06, on the same lattice. The perfect cell's atoms moved by up to 0.01 Å, which gained 0.01 eV, and the defect's structures were given the same moves beforehand. The valence-band top is the perfect cell's highest level, moved by r²SCAN's step from its k-point to the true top. The gap of 3.59 eV is HSE06's by our DFT code on r²SCAN's structure, plus the 0.02 eV by which relaxing widened it at the cell's k-point.", "With r²SCAN, VASP also relaxed the states that are stable or nearly so in a larger supercell, of 210 atoms whose images lie 13.8 Å apart, and corrected them likewise. That changed their energies by −0.08 eV at +1. HSE06 wasn't run in that cell, and its energies at those charges are given the same changes.", "As the Fermi level rises through the gap, the defect's charge goes from +1 to 0. (+1/0) is shallow: no deeper state of its electron was found, and a hydrogen-like model with a calculated band mass of 0.4 free-electron masses binds it by roughly 0.034 eV. No negative state was found to be stable in the gap.", "Counting from the valence-band top, the study from r²SCAN's energies, in HSE06's gap of 3.57 eV on r²SCAN's structure, has (+1/0) shallow, about 0.034 eV from the conduction-band bottom by a hydrogen-like model.", "At a charge of +1, it has 1 In at 2.39 Å, 3 Y at 2.62 to 2.81 Å and 1 O at 2.81 Å, where O had 1 In at 2.08 Å, 3 Y at 2.33 to 2.40 Å and 1 O at 2.86 Å, and lies 0.3 Å off the site.", "In HSE06 some of the charge is in a band at a charge of 0, so that state is left out.", "The defect's own relaxation in HSE06 gained 0.02 eV at +1.", "At a charge of −1 the extra electrons spread widely from each of the search's usual starting structures that settled in PBEsol, whose conduction band lies too low. So four distorted starting structures were relaxed again at a k-point where that band lies 0.72 eV higher. The lowest structure that kept those electrons localised gave no such state back at the usual k-point, with its atoms held. A DX centre isn't ruled out.", "The levels on the other sites are only for information, and are from r²SCAN's energies in the first supercell, counted from HSE06's valence-band top. On O3 it costs 0.43 eV more in mid-gap, and has (+1/0) shallow, about 0.034 eV from the conduction-band bottom by a hydrogen-like model. On O2 it costs 0.81 eV more in mid-gap, and has (+1/0) not settled. So a lower state on another site may have been missed.", "These further numbers aren't settled. A state at a charge of 0 isn't counted, since some of the charge is in a band. If it is counted, then by HSE06's own states, at +1 and 0, (+1/0) lies 0.22 eV inside the conduction band. The energy of so spread an electron depends on the cell. At its one k-point, the perfect crystal's lowest empty level lies 0.45 eV above the conduction-band bottom, and the electron gains up to 0.10 eV by exchange with itself.", "A shallow level's depth isn't the hybrid's own, since the model takes its mass and permittivity from the study in r²SCAN. HSE06 often makes so wide a gap too narrow, by a few tenths of an eV or, in the widest, by over 2 eV, so levels may lie further from one edge or both than is given, and one just inside the true gap may be missed.", "The remaining notes are on the crystal's structure and ground state.", "Learned potentials relaxed some other structures of this formula and put them higher, and DFT didn't calculate them, so one may still be lower."]}, "run_times": {"this_property": ["Our DFT code, r²SCAN single point (30 atoms, 32 k-points): 22 s on 4 vCPUs (Intel Xeon 6975P-C).", "Our DFT code, HSE06 single point with band energies (30 atoms, 32 k-points, bands at 3 k-points): 97 s on 16 vCPUs (AMD EPYC).", "Our DFT code, r²SCAN single point with band energies (30 atoms, 75 k-points, bands at 4 k-points): 42 s on 4 vCPUs (Intel Xeon Platinum 8488C).", "Our DFT code, r²SCAN DFPT Γ-point phonons, permittivity and Born charges with their ground state (30 atoms, 75 k-points, further k-points of its own for the field's response): 14 min on 4 vCPUs (Intel Xeon Platinum 8375C).", "pydefect, finite-size charge corrections, 41 runs: 2 to 5 s each on 4 vCPUs, summing to 93 s.", "Its runs, timed or not, include those on the perfect crystal, and the semilocal search for the defect's structures."]}}